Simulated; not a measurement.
{"formula": "Tb7RhI12", "space_group": "R-3", "property": "point defect", "of": {"defect": "Te on I's site", "site": ["I", "18f", 0.0507, 0.1817, 0.8401]}, "method": {"name": "HSE06 supercell at one k-point, with the atoms held where r²SCAN+rVV10 left them after a search in PBEsol, and corrected for its size", "program": "VASP 6.6.1, with our DFT code for the band gap and the permittivities, our DFT code for the search for higher spins, and pydefect 0.10.1 for the correction"}, "notes": ["Only the nearest neighbours are listed, so longer bonds may be left out.", "The remaining notes are on the crystal's structure and ground state.", "Tb is calculated as trivalent, with its 4f electrons held in the core, so their moment and levels are left out. Its PAW file is pslibrary's, regenerated with an added f projector that was set by agreement with VASP.", "The ground state's values with spin–orbit coupling are our DFT code's without it, plus the changes that VASP finds in r²SCAN, since our DFT code can't add it with our PAW files that hold 4f electrons in the core."], "caution": "Some of these results are doubtful; see the notes after them.", "structure": {"cell": {"a": 15.436, "c": 10.733}, "sites": [["Tb", "3a", 0, 0, 0], ["Tb", "18f", 0.0442, 0.16, 0.3591], ["Rh", "3b", 0, 0, 0.5], ["I", "18f", 0.016, 0.5876, 0.16], ["I", "18f", 0.0507, 0.1817, 0.8401]], "relaxed_in": "r²SCAN+rVV10", "starting_structure": "a calculated one from the Materials Project"}, "values": {"host_band_gap_eV": 0.45, "stable_charges": [0, -1], "transition_levels": [{"charges": "0/-1", "above_valence_band_eV": null, "below_conduction_band_eV": null}]}, "ground_state": {"method": "r²SCAN+rVV10", "program": "our DFT code", "energy_above_hull_meV_per_atom": 0, "magnetic_order_without_4f_moments": "none"}, "notes_on_the_results": {"notes": ["Charges from +1 to −1 were calculated, in a supercell of 60 atoms whose images lie 10.7 Å apart. There, at one mean-value k-point, away from Γ, VASP relaxed nine defect structures with PBEsol, and then, with r²SCAN+rVV10, the best at each charge that the defect held. A relaxation stops, often at its first step in the second functional, once it is predicted to gain under 4 meV more in the first or 8 meV in the second, and that gain is counted. One that runs out of steps may have up to 50 meV left. The size correction (after Kumagai and Oba) uses a static permittivity of 10.1 to 18.6 by axis, from our DFT code's perturbation theory with r²SCAN. That functional gives this crystal a direct gap of only 0.19 eV, so the permittivity is a rough one, from a coarse k-mesh that avoids the points of high symmetry. Of two sites it is on the one that is lowest at a charge of −1, by 0.35 eV in PBEsol. Its other charges were started only there, and on another site its levels may differ.", "VASP then ran HSE06 on three of the defect's structures and on the perfect cell, with the atoms held. Those are the states that were stable in r²SCAN or might become so, and the hybrid hasn't tested any other charge. The valence-band top is the perfect cell's highest level, moved by r²SCAN's step from its k-point to the true top, and the gap of 0.4 eV is HSE06's by our DFT code. These values leave out spin–orbit coupling, which hardly changes the ground state's gap. The 4f electrons of Tb are held in the core, so any band edge, level or trapping that they would bring is left out.", "A carrier that is widely spread in r²SCAN isn't shown to be localised in the hybrid. In so small a cell its exchange with itself and the size correction then make its level too deep, so that isn't settled. In our tests such acceptors came out 0.15 to 0.35 eV deeper than measured.", "As the Fermi level rises through the gap, the defect's charge goes from 0 to −1. (0/−1) isn't settled, and came out 0.40 eV above the valence-band top and 0.05 eV below the conduction-band bottom. No positive state was found to be stable in the gap (though the crossing (+1/0) lies only 0.09 eV inside the valence band).", "At a charge of −1, it has 3 Tb at 2.89 to 3.09 Å, where I had 3 Tb at 3.04 to 3.20 Å. At a charge of 0, with one unpaired electron and 89% of the atoms' spin on six Tb, it has 3 Tb at 2.88 to 3.06 Å, where I had 3 Tb at 3.04 to 3.20 Å.", "Where a closed shell's last filled and first empty orbitals lay close in energy and were at least partly localised, our DFT code relaxed it in r²SCAN+rVV10 both without spin and as a triplet. For the charge of −1, where they lay 0.17 eV apart, the triplet puts an electron into the conduction band, and so isn't counted as a state of the defect; its total energy is 0.08 eV higher than the closed shell's. With the true, wider gap the defect might hold such a triplet, so the spin at −1 is unsure in r²SCAN+rVV10. Our DFT code then ran HSE06 on both spins, each held at its own structure in r²SCAN+rVV10. In HSE06 the triplet at −1 puts a carrier into a band. At the closed shell's structure instead, the triplet puts a carrier into a band. No state with opposed spins and no net moment was sought.", "Not every starting structure settled in the search for a distortion that traps a hole at a charge of −1, so a lower state at a charge of 0 may have been missed.", "The remaining notes are on the crystal's structure and ground state.", "The ground state's band edges weren't searched for again with spin–orbit coupling, so its gap with that may be too wide.", "In r²SCAN+rVV10, a gap as narrow as this crystal's is often half the real one, or less."], "on_the_method": {"known_error": "Only two deep acceptors' levels were checked, which were 0.06 and 0.13 eV deeper than measured."}}, "run_times": {"this_property": ["Our DFT code, r²SCAN single point (20 atoms, 3×3×3 k-mesh): 43 s on 4 vCPUs (Intel Xeon).", "Our DFT code, r²SCAN single point (20 atoms, 4×4×4 k-mesh): 16 s on 16 vCPUs (Intel Xeon).", "Our DFT code, r²SCAN single point with band energies, 3 runs (20 atoms, 28 k-points): from 14 s (bands at 15 k-points) to 22 s (bands at 46 k-points) on 16 vCPUs (AMD EPYC), summing to 55 s.", "Our DFT code, r²SCAN single point with band energies (20 atoms, 3×3×3 k-mesh, bands at 4 k-points): 22 s on 4 vCPUs (Intel Xeon).", "Our DFT code, HSE06 single point with band energies, 2 runs (20 atoms, 3×3×3 k-mesh): 8.9 min (bands at 4 k-points) and 14 min (bands at 9 k-points) on 32 vCPUs (Intel Xeon).", "Our DFT code, HSE06 single point (20 atoms, 3×3×3 k-mesh): 2.7 min on 32 vCPUs (Intel Xeon).", "Our DFT code, r²SCAN DFPT permittivity and Born charges with their ground state (20 atoms, 3×3×3 k-mesh): 8.7 min on 16 vCPUs (AMD EPYC).", "Our DFT code, r²SCAN DFPT Γ-point phonons with their ground state (20 atoms, 3×3×3 k-mesh): 59 min on 16 vCPUs (Intel Xeon).", "pydefect, finite-size charge corrections, 14 runs: 2 to 4 s each on 4 vCPUs, summing to 41 s.", "Our DFT code, r²SCAN+rVV10 relaxation of a supercell's atoms, to compare its spins (60 atoms, 1 k-point, 2 steps): 5.3 min on 4 vCPUs (Intel Xeon).", "Our DFT code, r²SCAN+rVV10 relaxation of a supercell's atoms, to compare its spins (60 atoms, 1 k-point, spin-polarised, 3 steps): 5.4 min on 16 vCPUs (Intel Xeon).", "Our DFT code, HSE06 single point of a supercell, to compare its spins, 2 runs (60 atoms, 1 k-point): 4.1 min and 31 min (spin-polarised) on 4 vCPUs (Intel Xeon).", "Our DFT code, HSE06 single point of a supercell, to compare its spins (60 atoms, 1 k-point, spin-polarised): 12 min on 16 vCPUs (Intel Xeon).", "Its runs, timed or not, include those on the perfect crystal, and the semilocal search for the defect's structures."]}}